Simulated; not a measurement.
{"formula": "Rh5AgIn4", "space_group": "P4/mmm", "property": "electric field gradients and quadrupole couplings", "method": {"name": "r²SCAN", "program": "dft", "known_error": "In our tests on 74 crystals, 83 quadrupole couplings of various elements lay typically 10% from the measured ones, and within 25% four times in five, though small ones can be far off."}, "notes": ["The gradients are for atoms at rest. Vzz is the tensor's principal value of largest size. A coupling is the size of eQVzz/h, for the isotope's tabulated quadrupole moment Q (Stone, IAEA, INDC(NDS)-0833, 2021). A site's number counts its element's sites in the structure's order.", "Spin–orbit coupling is left out, which can move the gradients at and beside In. In our tests it moved some heavy elements' by next to nothing, and Bi's in Bi₂Se₃ by over half."], "caution": "Some of these results are doubtful; see the notes after them.", "values": {"sites": {"Rh1": {"Vzz_1e21_V_per_m2": -1.71, "asymmetry": 0.0}, "Rh2": {"Vzz_1e21_V_per_m2": -1.58, "asymmetry": 0.0}, "Rh3": {"Vzz_1e21_V_per_m2": 0.34, "asymmetry": 0.0}, "Ag": {"Vzz_1e21_V_per_m2": 0.7, "asymmetry": 0.0}, "In1": {"Vzz_1e21_V_per_m2": 0.17, "asymmetry": 0.0, "Vzz_axis": "along c", "isotope": "115In", "quadrupole_coupling_size_MHz": 3.24, "highest_NQR_line_MHz": 0.539}, "In2": {"Vzz_1e21_V_per_m2": 0.31, "asymmetry": 0.0, "Vzz_axis": "along c", "isotope": "115In", "quadrupole_coupling_size_MHz": 5.86, "highest_NQR_line_MHz": 0.977}}}, "structure": {"cell": {"a": 3.201, "c": 15.885}, "sites": [["Rh", "1a", 0, 0, 0], ["Rh", "2g", 0, 0, 0.1996], ["Rh", "2g", 0, 0, 0.3969], ["Ag", "1d", 0.5, 0.5, 0.5], ["In", "2h", 0.5, 0.5, 0.1015], ["In", "2h", 0.5, 0.5, 0.3054]], "relaxed_in": "r²SCAN", "starting_structure": "a calculated one from the Alexandria database"}, "ground_state": {"method": "r²SCAN", "program": "dft", "energy_above_hull_meV_per_atom": 40, "magnetic_order": "none"}, "notes_on_the_results": {"notes": ["By Löwdin's projections, In1's p orbital along the axis of Vzz holds 0.70 electrons, and the two across it 0.69 each on average; In2's p orbital along the axis of Vzz holds 0.74 electrons, and the two across it 0.69 each on average. These counts move charge from anions to cations, so they compare only between sites with like neighbours, and to about 0.03 electron. In our tests an imbalance of under 0.2 electron followed the gradient poorly.", "At Rh1, Rh2, Rh3 and Ag, a coarser mesh of k-points may change the gradient by up to a quarter, or by 0.04 × 10²¹ V/m² where it is small."]}, "run_times": {"this_property": ["r²SCAN single point with electric field gradients (10 atoms, 2,592 k-points): 19 s on 16 vCPUs (AMD EPYC).", "r²SCAN single point with electric field gradients (10 atoms, 1,176 k-points): 28 s on 4 vCPUs (AMD EPYC).", "r²SCAN single point (10 atoms, 512 k-points): 24 s on 4 vCPUs (AMD EPYC).", "Together these used 8.5 vCPU-minutes."]}}